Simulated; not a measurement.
{"formula": "MgSeO3", "space_group": "Pnma", "property": "Bader charges", "method": {"name": "r²SCAN, with Bader's analysis of the density", "program": "our DFT code", "known_error": "In our tests on over 100 crystals, our DFT code's and VASP's mean charges of an element differed by 0.01 e in the median, and by about 0.3 e at most, in perchlorates, where our DFT code's match a calculation with all the electrons."}, "notes": ["A Bader charge is not an oxidation state: in a salt it's usually smaller, and in an alloy it also counts how the atoms share the space.", "Our own script averages the atoms' charges, and gives any maximum of the density on a bond between two like atoms of a non-metal or metalloid to those atoms.", "The remaining notes are on the crystal's structure and ground state.", "A real form can lie above another if it is made at high pressure or temperature. DFT can also misrank two forms, as r²SCAN puts rutile above anatase, and hcp Co above bcc.", "The gap in r²SCAN is typically 20 to 30% too narrow, by our tests."], "caution": "The crystal's structure or ground state is in some doubt; see the notes after the results.", "structure": {"cell": {"a": 5.933, "b": 7.663, "c": 5.004}, "sites": [["Mg", "4a", 0, 0, 0], ["Se", "4c", 0.0224, 0.25, 0.4819], ["O", "4c", 0.0691, 0.25, 0.8208], ["O", "8d", 0.1825, 0.0787, 0.3619]], "relaxed_in": "r²SCAN", "starting_structure": "a calculated one from the Materials Project"}, "values": {"mean_charges_e": {"Mg": 1.77, "Se": 2.07, "O": -1.28}, "mean_basin_volumes_Å3": {"Mg": 4.9, "Se": 11.9, "O": 13.4}}, "ground_state": {"method": "r²SCAN", "program": "our DFT code", "energy_above_hull_meV_per_atom": 37, "magnetic_order": "none"}, "notes_on_the_results": {"notes": ["The remaining notes are on the crystal's structure and ground state.", "The crystal lies 37 meV per atom above another structure of this formula, one built by analogy with a form of NiSeO₃, in space group C2/c."]}, "run_times": {"this_property": ["Our DFT code, r²SCAN single point with Bader charges (20 atoms, 180 k-points): 16 s on 4 vCPUs (AMD EPYC)."]}}